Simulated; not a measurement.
{"formula": "Yb7Al5Ge8", "space_group": "C2/m", "property": "plasma frequency and Fermi velocity", "method": {"name": "r²SCAN", "program": "The DFT code and BoltzTraP2 26.3.1", "known_error": "In our tests on 28 metals, its plasma frequencies missed the measured ones by 13% in the median and were mostly too high, most of all in the magnets Fe and FeSn, at 1.7 and 2.6 times the measured."}, "notes": ["BoltzTraP2 interpolated the bands from 1139 irreducible k-points. The sums over the Fermi surface are at 300 K, without spin–orbit coupling. The plasma frequency is Drude's, unscreened. All electrons are taken to have one mean free path λ, which isn't calculated. Correlations that make electrons heavier are left out.", "The remaining notes are on the crystal's structure and ground state.", "r²SCAN binds trivalent Yb too weakly, by about 0.6 eV for each Yb atom beyond its usual error, and divalent YbCl₂ by 0.4, in our tests against measurement. It also puts Yb's filled 4f levels too high, which narrows the gap of a compound of divalent Yb or closes it."], "caution": "The crystal's structure or ground state is in some doubt; see the notes after the results.", "values": {"plasma_frequency_eV": 1.37, "rms_fermi_velocity_1e5_m_per_s": 1.75, "resistivity_times_mean_free_path_1e-16_ohm_m2": 52.2, "lowest_plasma_frequency_eV": 0.96, "highest_plasma_frequency_eV": 1.89, "resistivity_times_mean_free_path_along_best_axis_1e-16_ohm_m2": 28.9, "resistivity_times_mean_free_path_along_worst_axis_1e-16_ohm_m2": 96.1}, "structure": {"cell": {"a": 15.831, "b": 4.239, "c": 12.631, "beta": 95.74}, "sites": [["Yb", "2a", 0, 0, 0], ["Yb", "4i", 0.018, 0, 0.2999], ["Yb", "4i", 0.1589, 0, 0.5433], ["Yb", "4i", 0.1874, 0, 0.8639], ["Al", "2d", 0, 0.5, 0.5], ["Al", "4i", 0.224, 0, 0.305], ["Al", "4i", 0.3885, 0, 0.8282], ["Ge", "4i", 0.177, 0, 0.1054], ["Ge", "4i", 0.3484, 0, 0.6182], ["Ge", "4i", 0.3871, 0, 0.3164], ["Ge", "4i", 0.4482, 0, 0.139]], "relaxed_in": "r²SCAN", "starting_structure": "a calculated one from the Materials Project"}, "ground_state": {"method": "r²SCAN", "program": "dft", "energy_above_hull_meV_per_atom": 0, "magnetic_order": "none"}, "notes_on_the_results": {"notes": ["The plasma frequency is 1.89 eV along b, 1.05 at 11° from the normal to the bc plane and 0.96 at 11° from c, with a root mean square of 1.37. On their own k-mesh, these sums have 0.49 states per eV and atom at the Fermi level.", "The resistivity times λ is 28.9 × 10⁻¹⁶ Ω m² along b, 80.4 at 14° from the normal to the bc plane and 96.1 at 14° from c, with a harmonic mean of 52.2.", "The remaining notes are on the crystal's structure and ground state.", "Spin–orbit coupling takes the ground state's density of states at the Fermi level from 0.54 to 2.70 per eV per atom. So large a change may come from a sharp peak, and is then unreliable."]}, "run_times": {"this_property": ["r²SCAN single point with band energies, 8 runs (20 atoms, 108 k-points): from 21 s (bands at 56 k-points) to 84 s (bands at 320 k-points) on 16 vCPUs (AMD EPYC), summing to 8.8 min.", "BoltzTraP2, band interpolation and Boltzmann transport, 4 runs (20 atoms, 52 bands): from 10 s (56 irreducible k-points) to 18 s (1,139 irreducible k-points) on 4 vCPUs (AMD EPYC), summing to 52 s.", "Together these used 2.4 vCPU-hours."]}}